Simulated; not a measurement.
{"formula": "TlHfPS5", "space_group": "P-1", "property": "band gap under pressure", "method": {"name": "r²SCAN+rVV10, from cells of slightly less and more volume with the shape and atoms relaxed, at 0 K", "program": "dft", "known_error": "In our tests of r²SCAN on nine mostly stiff crystals without moments, the gap's dE/d ln V was on average 1.0 eV from the measured one and its dE/dP 7 meV per GPa, though a soft crystal's error per GPa can be many times that."}, "notes": ["The slopes leave out spin–orbit coupling, which can change them.", "The remaining notes are on the crystal's structure and ground state.", "The gap in r²SCAN+rVV10 is typically 20 to 30% too narrow, by our tests."], "structure": {"cell": {"a": 6.23, "b": 7.336, "c": 9.195, "alpha": 106.44, "beta": 97.68, "gamma": 91.37}, "sites": [["Tl", "2i", 0.2262, 0.1876, 0.4486], ["Hf", "2i", 0.005, 0.7727, 0.0025], ["P", "2i", 0.2258, 0.5997, 0.2764], ["S", "2i", 0.1038, 0.4387, 0.8194], ["S", "2i", 0.176, 0.9556, 0.8631], ["S", "2i", 0.2668, 0.6739, 0.5027], ["S", "2i", 0.3556, 0.799, 0.1883], ["S", "2i", 0.3501, 0.3436, 0.1773]], "relaxed_in": "r²SCAN+rVV10", "starting_structure": "a guess, made by putting other elements into another crystal's structure, and relaxing or resizing it with learned potentials"}, "values": {"gap_slope_with_pressure_meV_per_GPa": -99.5, "gap_slope_with_log_volume_eV": 1.73, "least_direct_gap_slope_with_log_volume_eV": 2.05, "hydrostatic_bulk_modulus_GPa": 17.4}, "ground_state": {"method": "r²SCAN+rVV10", "program": "dft", "energy_above_hull_meV_per_atom": 0, "band_gap_eV": 2.14, "band_gap_with_spin_orbit_eV": 2.13, "magnetic_order": "none"}, "notes_on_the_results": {"notes": ["With 2% less and more volume (steps of 0.02 in ln V), and the shape and atoms relaxed, the pressure changes by +0.38 and −0.32 GPa, which is a bulk modulus of 17.4 GPa. Each 1% of volume changes a by 0.54%, b by 0.14% and c by 0.51%, and the angles too.", "The r²SCAN+rVV10 gap changes by −34 meV when squeezed and by +35 meV when stretched, so dE/d ln V is 1.73 eV and dE/dP is −99.5 meV per GPa.", "The least direct gap changes by −42 meV when squeezed and by +40 meV when stretched, so its dE/d ln V is 2.05 eV and its dE/dP is −117.9 meV per GPa."]}, "run_times": {"this_property": ["r²SCAN+rVV10 relaxation in a fixed cell, 11 runs (16 atoms, 105 k-points): from 15 s (4 steps) to 99 s (7 steps) on 16 vCPUs, summing to 8.4 min.", "r²SCAN+rVV10 single point with band energies, 3 runs (16 atoms, bands at 55 k-points): from 11 s (30 k-points) to 15 s (24 k-points) on 16 vCPUs (Intel Xeon), summing to 37 s.", "Together these used 2.4 vCPU-hours."]}}